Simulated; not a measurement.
{"formula": "Cd2ZnTe3", "space_group": "Cc", "property": "point defect", "of": {"defect": "Sm on Cd's site", "site": ["Cd", "4a", 0, 0.0845, 0]}, "method": {"name": "r²SCAN+rVV10 supercell at one k-point, searched from several starting structures in PBEsol, corrected for its size, and set against HSE06's band edges, with the 4f electrons of Sm held in the core, as many as Sm³⁺ has", "program": "VASP 6.6.1, with our DFT code for the band edges and the permittivity, and pydefect 0.10.1 for the correction", "known_error": "This sort of defect wasn't checked systematically, but donors' levels deeper than 0.1 eV were 0.4 eV from measured ones on average, and anion vacancies' 0.6 eV; any level at which the 4f shell of Sm gains or loses an electron is missing, and so is any charge that needs one; formation energies were 0.5 eV off for Schottky and Frenkel pairs, nearly all in halides, and a like calculation of neutral oxygen vacancies was 0.8 eV off."}, "notes": ["Charges from +1 to −1 were calculated, in a supercell of 48 atoms whose images lie 11.9 Å apart. There, at one mean-value k-point, away from Γ, VASP relaxed eleven defect structures with PBEsol, and then, with r²SCAN+rVV10, the best at each charge that the defect held. A relaxation stops, often at its first step in the second functional, once it is predicted to gain under 4 meV more in the first or 8 meV in the second, and that gain is counted. One that runs out of steps may have up to 50 meV left. The size correction (after Kumagai and Oba) uses a static permittivity of 10.5 to 10.6 by axis. Of two sites it is on the one that is lowest at a charge of +1, by 0.01 eV in PBEsol. Its other charges were started only there, and on another site its levels may differ.", "Only the nearest neighbours are listed, so longer bonds may be left out.", "The remaining notes are on the crystal's structure and ground state.", "The gap in r²SCAN+rVV10 is typically 20 to 30% too narrow, by our tests.", "With spin–orbit coupling a gap in r²SCAN+rVV10 is usually too narrow, so it needn't be nearer the real one than the gap without."], "caution": "Some of these results are doubtful; see the notes after them.", "structure": {"cell": {"a": 7.791, "b": 13.542, "c": 7.771, "beta": 109.16}, "sites": [["Cd", "4a", 0, 0.0845, 0], ["Cd", "4a", 0.0022, 0.2542, 0.4994], ["Zn", "4a", 0.0006, 0.4203, 0.9987], ["Te", "4a", 0.1166, 0.4253, 0.3602], ["Te", "4a", 0.1208, 0.2601, 0.8823], ["Te", "4a", 0.1423, 0.0843, 0.3832]], "relaxed_in": "r²SCAN+rVV10", "starting_structure": "a calculated one from the Alexandria database"}, "values": {"host_band_gap_eV": 1.76, "stable_charges": [1, 0], "transition_levels": [{"charges": "+1/0", "above_valence_band_eV": 1.75, "below_conduction_band_eV": 0.01, "kind": "shallow donor"}], "formation_energy_with_fermi_level_at_valence_band_top_eV": {"+1": 0.42, "0": 2.17, "-1": 4.24}, "formation_energy_with_fermi_level_in_mid_gap_eV": 1.3, "growth_for_these_energies": {"favours_the_defect": "most", "chemical_potentials_from_elements_at_0_K_eV": {"Sm": -2.75, "Cd": 0.0}, "in_equilibrium_with": ["elemental Cd", "solid CdTe from the Materials Project", "solid Sm₂Te₃ from the Materials Project"]}}, "ground_state": {"method": "r²SCAN+rVV10", "program": "our DFT code", "energy_above_hull_meV_per_atom": 4, "magnetic_order": "none"}, "notes_on_the_results": {"notes": ["Aligned by the mean electrostatic potential, HSE06's valence-band top lies 0.23 eV below r²SCAN+rVV10's, and its conduction-band bottom 0.20 eV above r²SCAN+rVV10's, whose gap is 1.33 eV with the supercell's settings. These values leave out spin–orbit coupling, which narrows the ground state's gap by 0.26 eV. Unless it is said below, a deep level stays put while those edges move, so its depth changes by that edge's shift.", "The level (+1/0) is shallow: no deeper state of its electron was found by a search that began in PBEsol, and a hydrogen-like model with a calculated band mass of 0.11 free-electron masses binds it by roughly 0.014 eV. No negative state was found to be stable in the gap (though the crossing (+1/−1) lies only 0.15 eV inside the conduction band).", "At a charge of +1, it has 4 Te at 2.98 Å, where Cd had 4 Te at 2.82 Å.", "At a charge of −1 it or the atoms near it can rearrange, but the best such structure that was found misses being stable by 0.31 eV where it comes nearest: it has 4 Te at 2.98 to 3.08 Å and 2 Cd at 3.11 to 3.60 Å, where Cd had 4 Te at 2.82 Å, and lies 0.5 Å off the site, and one Cd atom has moved 1.4 Å towards the defect's site.", "The competing phases have Sm only as trivalent, so a real phase with another valence could raise the defect's least cost. These energies put the crystal 4 meV per atom above its competing phases of other formulas, which is within the functional's error, so it is taken as level with them, which narrows the chemical potentials' range or fixes them.", "The 4f electrons of Sm are held in the core, so any band edge, level or trapping that they would bring is left out. At a charge of −1 the extra electrons spread widely from each of the search's usual starting structures that settled in PBEsol, whose conduction band lies too low. So three distorted starting structures were relaxed again at a k-point where that band lies 0.28 eV higher. The lowest structure that kept those electrons localised was relaxed in r²SCAN+rVV10 at the usual k-point, and kept them there too."]}, "run_times": {"this_property": ["Our DFT code, r²SCAN single point, 2 runs (12 atoms): 16 s (3×3×3 k-mesh) and 49 s (108 k-points) on 4 vCPUs (AMD EPYC).", "Our DFT code, r²SCAN single point with band energies (12 atoms, 3×3×3 k-mesh, bands at 80 k-points): 20 s on 16 vCPUs (AMD EPYC).", "Our DFT code, r²SCAN single point with band energies, 2 runs (12 atoms): 19 s (3×3×3 k-mesh, bands at 5 k-points) and 30 s (60 k-points, bands at 4 k-points) on 4 vCPUs.", "Our DFT code, HSE06 single point (12 atoms, 36 k-points): 2.8 min on 16 vCPUs (AMD EPYC).", "Our DFT code, r²SCAN DFPT Γ-point phonons, permittivity and Born charges with their ground state (12 atoms, 4×4×4 k-mesh, 6×6×6 k-mesh for the density and further k-points of its own for the field's response): 3.5 min on 16 vCPUs (AMD EPYC).", "pydefect, finite-size charge corrections, 14 runs: 2 to 3 s each on 4 vCPUs (AMD EPYC), summing to 32 s.", "Its runs, timed or not, include those on the perfect crystal, and any on an element, but not those behind its hull of competing phases."]}}